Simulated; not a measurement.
{"formula": "CdGeAs2", "space_group": "I-42d", "property": "core-level shift in X-ray photoemission", "of": {"line": "Cd 3d", "reference": "cadmium, in space group 194"}, "method": {"name": "r²SCAN without spin–orbit coupling, with a core electron taken out of one atom in a supercell of 64 atoms, and the valence electrons relaxed (ΔSCF). Our own script subtracts the reference crystal's result", "program": "VASP 6.6.1, with our DFT code and pydefect 0.10.1 for a charged supercell's images", "known_error": "In our tests on 31 lines of mostly covalent crystals with a gap and no oxygen or halogen, it missed the measured shifts by 0.3 eV on average, usually too high, and by about 0.9 in diamond, AlN and ZnS, while in ionic oxides most shifts were about 1 eV too high."}, "notes": ["The hole leaves the supercell charged. The screening part includes a correction of +0.12 eV for its periodic images, with the electrons' permittivity of 14.2 to 16.0 that our DFT code gives in r²SCAN.", "Counted from the valence band's top, as the known error's measurements of such crystals are too, a shift tells as much of that top as of the atom's charge. Counted from the Fermi level, as most spectra are, the line would lie higher by up to that top's real distance from the conduction band. The top is r²SCAN's, whose error differs between kinds of state, so a small shift between two crystals with unlike tops may be the functional's.", "A positive shift is a higher binding energy than the reference's. The initial-state part is from the level's depth in the ground state, and the screening part is positive where the hole is screened less well than in the reference. Satellites, vibrations and surfaces are left out.", "The level's depth is from the crystal's own cell, and the screening part from two runs of the supercell with the same settings, with the hole and without. There the hole's atom is a species of its own, and the others may have softer PAW files.", "The reference was calculated at its measured structure."], "caution": "The crystal's structure or ground state is in some doubt; see the notes after the results.", "structure": {"cell": {"a": 5.957, "c": 11.236}, "sites": [["Cd", "4a", 0, 0, 0], ["Ge", "4b", 0, 0, 0.5], ["As", "8d", 0.2784, 0.25, 0.125]], "relaxed_in": "r²SCAN+rVV10", "starting_structure": "a calculated one from the Materials Project"}, "values": {"binding_energy_from_the_valence_band_top_eV": 404.71, "binding_energy_shift_eV": -0.49, "initial_state_part_eV": -0.99, "screening_part_eV": 0.5, "counted_from": "the valence band's top", "reference_counted_from": "the Fermi level"}, "ground_state": {"method": "r²SCAN+rVV10", "program": "our DFT code", "energy_above_hull_meV_per_atom": 0, "magnetic_order": "none"}, "notes_on_the_results": {"notes": ["The remaining notes are on the crystal's structure and ground state.", "In r²SCAN+rVV10, a gap as narrow as this crystal's is often half the real one, or less."]}, "run_times": {"this_property": ["Our DFT code, r²SCAN DFPT permittivity and Born charges with their ground state (8 atoms, 200 k-points, further k-points of its own for the field's response): 81 s on 16 vCPUs (AMD EPYC).", "pydefect, image-charge correction: 2 s on 4 vCPUs (AMD EPYC).", "Its runs, timed or not, include those on its reference."]}}